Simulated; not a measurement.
{"formula": "Ho8Rh5C12", "space_group": "C2/m", "property": "orbital make-up of the electronic states", "method": {"name": "r²SCAN, with Löwdin's projections of the states", "program": "our DFT code", "known_error": "In our tests on 61 crystals, our DFT code and VASP agreed within 0.05 eV on a centre and 1 point on a share nine times in ten, but another choice of orbitals often changes a share by 10 to 60% of itself, and typically moves a centre by 0.1 eV, or by 0.3 for an early metal's d and 0.7 for a metal's p."}, "notes": ["Our DFT code projects the states on free atoms' orbitals, made orthogonal by Löwdin's method, and our own script averages over energy, so counts and shares are approximate.", "A shell's centre is the mean energy of the middle 80% of its filled states, over all its element's atoms, and its marks are the means around their 10% and 90% points. Its count includes its share of the bonds, so a formally empty shell has one too.", "Energies are from the Fermi level, and states are counted down to −12 eV, or −17 for Ho 5d and C 2p. A shell may have gaps between its marks, so its centre is a mean and needn't be a level. Weight in a distant band can pull a mark far out, and the centre too.", "Densities of states are of both spins, and are converged to about 5%, except beside narrow peaks and in dips. Those at the Fermi level are averaged over about 0.1 eV, so beside a steep edge they take in its tail.", "The rest of the states lies in shells that aren't named, such as most elements' outer s, or in no orbital, as between the atoms. Most metals' empty p shells aren't projected on, so their neighbours' counts and shares take in part of that weight.", "The d shell of Ho is wide enough to take in part of the neighbours' states, so its weight in the filled states and at the Fermi level can be too high.", "The remaining notes are on the crystal's structure and ground state.", "Ho is calculated as trivalent, with its 4f electrons held in the core, so their moment and levels are left out. Its PAW file is pslibrary's, regenerated with an added f projector that was set by agreement with VASP."], "structure": {"cell": {"a": 27.748, "b": 3.513, "c": 7.335, "beta": 93.94}, "sites": [["Ho", "4i", 0.2936, 0, 0.8829], ["Ho", "4i", 0.3003, 0, 0.3916], ["Ho", "4i", 0.412, 0, 0.1729], ["Ho", "4i", 0.4531, 0, 0.707], ["Rh", "2a", 0, 0, 0], ["Rh", "4i", 0.1096, 0, 0.4896], ["Rh", "4i", 0.1163, 0, 0.1254], ["C", "4i", 0.0229, 0, 0.7543], ["C", "4i", 0.048, 0, 0.6127], ["C", "4i", 0.1589, 0, 0.8761], ["C", "4i", 0.1682, 0, 0.3452], ["C", "4i", 0.2073, 0, 0.869], ["C", "4i", 0.2163, 0, 0.3663]], "relaxed_in": "r²SCAN", "starting_structure": "a calculated one from the Materials Project"}, "values": {"filled_shells": {"Ho 5d": {"electrons_per_atom": 1.9, "centre_eV": -3.63, "lower_mark_eV": -9.6, "upper_mark_eV": -0.7}, "Rh 4d": {"electrons_per_atom": 8.2, "centre_eV": -2.7, "lower_mark_eV": -5.5, "upper_mark_eV": -1.2}, "C 2p": {"electrons_per_atom": 3.1, "centre_eV": -5.26, "lower_mark_eV": -10.3, "upper_mark_eV": -1.9}}, "states_at_the_fermi_level_per_eV_per_atom": 0.19, "mean_states_per_eV_per_atom_in_ranges_from_the_fermi_level": {"−1.5 to 0 eV": 0.34, "−0.3 to 0 eV": 0.23, "0 to 0.3 eV": 0.24, "0 to 1.5 eV": 0.33}, "shares_at_the_fermi_level_percent": {"Ho 5d": 35, "C 2p": 27, "Rh 4d": 25, "the rest": 12}, "states_at_the_fermi_level_per_eV_per_atom_of_its_element": {"Ho 5d": 0.21, "Rh 4d": 0.24, "C 2p": 0.11}}, "ground_state": {"method": "r²SCAN", "program": "our DFT code", "energy_above_hull_meV_per_atom": 11, "magnetic_order_without_4f_moments": "none"}, "notes_on_the_results": {"notes": ["Within 1.5 eV of the Fermi level the density of states, per eV and atom and averaged over about 0.1 eV, is highest (0.65) at the lower end of that range. Within 1.5 eV of the Fermi level it is lowest (0.19) at the Fermi level."]}, "run_times": {"this_property": ["Our DFT code, r²SCAN single point with density of states (25 atoms, 500 k-points, 3,249-point k-mesh for the density of states): 5.3 min on 16 vCPUs (AMD EPYC)."]}}